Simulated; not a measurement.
{"formula": "C15H14O2", "space_group": "P-1", "property": "Bader charges", "method": {"name": "r²SCAN+rVV10, with Bader's analysis of the density", "program": "our DFT code", "known_error": "In our tests on over 100 crystals, our DFT code's and VASP's mean charges of an element differed by 0.01 e in the median, and by about 0.3 e at most, in perchlorates, where our DFT code's match a calculation with all the electrons."}, "notes": ["Sites are numbered by element in the order of the structure's list, and are given only where an element's atoms differ by 0.05 e or more.", "A Bader charge is not an oxidation state: in a salt it's usually smaller, and in an alloy it also counts how the atoms share the space.", "Our own script averages the atoms' charges, and gives any maximum of the density on a bond between two like atoms of a non-metal or metalloid to those atoms.", "The remaining notes are on the crystal's structure and ground state.", "In a crystal of molecules, the gap in r²SCAN+rVV10 was typically 35 to 45% narrower than by G₀W₀ in our tests."], "values": {"mean_charges_e": {"C": 0.11, "H": 0.05, "O": -1.21}, "charges_of_unlike_sites_e": {"C1": -0.03, "C2": 0.0, "C3": -0.02, "C4": 0.39, "C5": 0.0, "C6": 1.6, "C7": -0.02, "C8": -0.01, "C9": -0.03, "C10": -0.02, "C11": -0.02, "C12": -0.02, "C13": -0.03, "C14": -0.03, "C15": -0.04, "H1": 0.07, "H2": 0.08, "H3": 0.04, "H4": 0.02, "H5": 0.02, "H6": 0.06, "H7": 0.02, "H8": 0.06, "H9": 0.02, "H10": 0.11, "H11": 0.07, "H12": 0.01, "H13": 0.06, "H14": 0.06}, "mean_basin_volumes_Å3": {"C": 10.1, "H": 6.5, "O": 16.4}}, "structure": {"cell": {"a": 5.948, "b": 7.783, "c": 12.756, "alpha": 89.63, "beta": 76.48, "gamma": 77.54}, "sites": [["C", "2i", 0.0216, 0.3755, 0.3398], ["C", "2i", 0.0443, 0.1137, 0.1122], ["C", "2i", 0.0388, 0.2119, 0.3848], ["C", "2i", 0.0513, 0.1349, 0.7885], ["C", "2i", 0.1162, 0.9463, 0.1488], ["C", "2i", 0.156, 0.6616, 0.3142], ["C", "2i", 0.1725, 0.4829, 0.3553], ["C", "2i", 0.1973, 0.802, 0.8612], ["C", "2i", 0.2034, 0.1561, 0.4465], ["C", "2i", 0.2218, 0.2051, 0.0455], ["C", "2i", 0.2779, 0.6225, 0.9009], ["C", "2i", 0.2893, 0.0542, 0.7607], ["C", "2i", 0.3396, 0.4252, 0.4157], ["C", "2i", 0.3541, 0.2627, 0.4621], ["C", "2i", 0.3599, 0.8874, 0.7977], ["H", "2i", 0.0753, 0.8725, 0.6291], ["H", "2i", 0.1094, 0.5794, 0.7063], ["H", "2i", 0.1911, 0.2259, 0.9646], ["H", "2i", 0.1866, 0.5268, 0.8768], ["H", "2i", 0.2078, 0.3351, 0.0818], ["H", "2i", 0.215, 0.028, 0.4811], ["H", "2i", 0.2401, 0.6252, 0.9893], ["H", "2i", 0.3021, 0.8808, 0.1298], ["H", "2i", 0.4023, 0.1299, 0.0377], ["H", "2i", 0.4173, 0.1207, 0.7125], ["H", "2i", 0.4561, 0.5102, 0.4251], ["H", "2i", 0.468, 0.5731, 0.8696], ["H", "2i", 0.4829, 0.2194, 0.5099], ["H", "2i", 0.4537, 0.1769, 0.2238], ["O", "2i", 0.0107, 0.6932, 0.2449], ["O", "2i", 0.2552, 0.7696, 0.3394]], "relaxed_in": "r²SCAN+rVV10", "starting_structure": "a measured one from the Crystallography Open Database"}, "ground_state": {"method": "r²SCAN+rVV10", "program": "our DFT code", "energy_above_hull_meV_per_atom": 158, "magnetic_order": "none"}, "notes_on_the_results": {"notes": ["The remaining notes are on the crystal's structure and ground state.", "Its volume ends 5% smaller than in the measured structure from which it began. The calculation leaves out thermal and zero-point expansion."]}, "run_times": {"this_property": ["Our DFT code, r²SCAN+rVV10 single point with Bader charges (62 atoms, 96 k-points): 73 s on 16 vCPUs (Intel Xeon)."]}}